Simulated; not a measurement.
{"film": "amorphous In–Zn oxide (In:Zn = 5:1)", "defect": "one added H", "method": "Plane-wave PAW DFT in VASP 6.6.1, with the potentials In_d, Ga_d_GW, Zn, O and H, at 450 eV, in a periodic amorphous cell of about 72 metal atoms, made self-consistent at the one k-point (¼, ¼, ¼). Each run begins with a rough one in PBEsol, which in a charged cell gives a BRMIX warning, as it starts from neutral atoms. Every run is a single point at a structure that r²SCAN relaxed in our DFT code, in a cell that a learned potential had quenched. A defect's structure is a minimum from a search about one site. It needn't be the lowest there, nor its charge the stable one. The cell has one defect for about 100 O, and a uniform background cancels any charge. Its O are matched to the perfect film's by the least movement, which also names any vacant site, and a distance from the defect is from the nearest of that site and its H. r²SCAN and LAK are meta-GGAs, and HSE06 is a screened hybrid. A shift is a core electron's binding energy, as XPS sees it, less its element's mean in the perfect cell. An initial-state shift has no hole, and is that of the depth of r²SCAN's 1s level, for the metals too. A shift with the hole comes from the cost in total energy of taking an electron from one atom's O 1s, In 3d, Ga 2p or Zn 2p shell and out of the cell, while the valence electrons relax, without spin, and the atoms and the other core electrons are held. That cost less the 1s level's depth is set against its mean over eight O, or two atoms of that metal, drawn at random from the perfect cell, and the difference is added to the initial-state shift. A defect's cell is aligned with the perfect one on the levels of the half of the atoms that lie furthest from the defect. The atoms described are any hydroxyl's O, the nearest metal to any H on metal and, where electrons are trapped, the nearby metal or pair of metals whose spheres gain most s electrons in r²SCAN. Beside an H, those must also match the metals that hold the electrons in our DFT code. If that leaves no O or no metal, the most changed one is added, which is that within 4 Å whose 1s level the defect moves most, up or down. In, Ga and Zn count as bonded to O within 2.65, 2.35 and 2.5 Å, and to H within 2.45, 2.2 and 2.25, and H to O within 1.3.", "film's_making": "The film is modelled by 7 cubic, periodic and stoichiometric cells of 174 atoms, with no surface and no hydrogen of their own. A learned potential cooled each from a melt, at 30 K/ps from 1,900 to 700 K, at no pressure. Most compositions were cooled more slowly, but those like this one then tend to crystallise. 1 more of this film's cells was dropped for beginning to crystallise. r²SCAN relaxed the cells to zero pressure, though a cube keeps a shear stress of about 1 GPa, and aged them: it put a vacancy (neutral, and +2) or a proton at each O, or a hydride beside each metal atom, relaxed, undid that and relaxed again, and kept any form that was over 0.04 eV lower with no O–O or metal–metal bond. A wider search can still find lower ones. A sputtered or ALD film isn't made so, and its structure may differ.", "known_errors": "An initial-state shift can have the wrong sign beside a defect: in our first 450 or so defects, r²SCAN's hole added 0.4 to 1.0 eV at a hydroxyl, and took 0.3 to 1.0 eV from a metal with trapped electrons, 0.2 ± 0.1 from a hydride's metal and 0.1 ± 0.2 from an O beside a vacancy. Beside a charged defect that was alone, with no free carriers, the shifts would be roughly 0.2 eV higher for each positive charge and lower for each negative one, which can be 100% of them, and that isn't added. The few drawn atoms leave the zero of the shifts with a hole unsure by about 0.04 eV, or 8% of a shift of 0.5 eV. In five defects' cells, a cutoff of 600 eV or four k-points moved r²SCAN's shifts by at most 0.01 eV, or 2% of their mean size. Between gases, such shifts were within about 5% of those of PySCF with all electrons, though each metal had only two or three gases. No larger cell was tried, and no second code has repeated a film.", "lab_check": "Against hydroxyls' measured O 1s shifts in eight crystalline hydroxides and oxyhydroxides, r²SCAN's were 14% (0.16 eV) off on average, mostly too small, which passes our bar of 25%. LAK's and HSE06's were 12% off. In amorphous InGaZnO₄, ZnGa₂O₄ and ZnAl₂O₄, seven separations of O 1s from a metal's line, less the same in that metal's own oxide, were 92% (0.23 eV) off in r²SCAN, which misses that bar, though the sources themselves scatter by 0.1 to 0.3 eV. The shifts of metal–metal bonds in GaSe and InSe had the right sign and were 33% too small, but are too few for a test. No shift at a vacancy or a hydride was checked.", "series": "XPS shifts: added H atoms in amorphous In–Zn oxide (In:Zn = 5:1)", "cell": {"name": "cell 7, site 101", "atoms_with_no_defect": "In60 Zn12 O102", "side_Å": 13.26, "film's_density_g/cm³": 6.63}, "charge": "−1", "hydrogen_is": "a hydroxyl", "atoms_within_4_Å_of_the_defect_or_described_below,_by_their_numbers_in_this_cell,_xyz_in_Å": "H 174: 0.00 0.00 0.00; O 157: 0.87 0.37 -0.21; O 101: -2.02 -0.40 0.68; In 32: -0.57 -1.38 1.94; Zn 71: 0.31 1.13 -2.17; In 23: 1.20 1.95 1.39; O 135: -0.01 0.54 2.69; O 124: -1.68 1.57 -1.68; In 22: -2.33 1.62 0.45; O 93: -0.43 2.83 0.35; In 30: 2.35 -1.09 -1.35; O 154: 0.84 -2.38 -1.86; In 21: -0.02 -3.25 -0.12; O 158: 2.23 0.81 -2.34; O 98: 2.72 -2.25 0.50; In 37: -3.16 -1.66 -0.44; O 152: -0.47 -0.03 -3.63; O 90: 2.79 0.80 2.27", "about_this_form": ["In r²SCAN this form's highest filled level lies over the conduction edge or within 0.3 eV of it, so in a larger cell the band may take its electrons.", "Its H is bonded as at charge +1, and metals nearby trap the two further electrons. Except in Ga-rich films with no In, such forms nearly always lie over their site's form at +1 in HSE06, even with the Fermi level at the conduction edge."], "atoms": [{"line": "O 1s of atom 157", "is": "a hydroxyl's O", "neighbours_(and_how_many_O_each_metal_has)": "Zn at 2.18 Å (5 O), In at 2.27 Å (6 O), In at 2.37 Å (6 O); H at 0.970 Å", "from_the_defect_Å": 0.97, "in_the_perfect_film": "Zn at 2.02 Å (4 O), In at 2.11 Å (5 O), In at 2.12 Å (5 O), In at 2.44 Å (6 O)", "moved_from_there_Å": 2.3, "initial-state_shift_in_r²SCAN_eV": 0.63, "of_which_the_change_from_the_perfect_film_eV": 0.18, "shift_with_the_hole_eV": {"r²SCAN": 1.28, "LAK": 1.44, "HSE06": 1.26}}, {"line": "In 3d of atom 21", "is": "a metal with a share of the trapped electrons", "neighbours": "O at 2.13, 2.18, 2.29 and 2.38 Å; nearest metal In at 2.83 Å", "from_the_defect_Å": 3.25, "in_the_perfect_film": "O at 2.11, 2.12, 2.13, 2.17 and 2.17 Å; nearest metal Zn at 3.33 Å", "moved_from_there_Å": 0.32, "s_electrons_gained_in_r²SCAN": 0.13, "initial-state_shift_in_r²SCAN_eV": 0.47, "of_which_the_change_from_the_perfect_film_eV": 0.22, "shift_with_the_hole_eV": {"r²SCAN": -0.12, "LAK": -0.14, "HSE06": -0.18}}, {"line": "In 3d of atom 32", "is": "a metal with a share of the trapped electrons", "neighbours": "O at 2.04, 2.13, 2.16 and 2.38 Å; nearest metal In at 2.83 Å", "from_the_defect_Å": 2.45, "in_the_perfect_film": "O at 2.04, 2.07, 2.11, 2.15 and 2.29 Å; nearest metal In at 3.30 Å", "moved_from_there_Å": 0.48, "s_electrons_gained_in_r²SCAN": 0.1, "initial-state_shift_in_r²SCAN_eV": 0.08, "of_which_the_change_from_the_perfect_film_eV": 0.14, "shift_with_the_hole_eV": {"r²SCAN": -0.47, "LAK": -0.55, "HSE06": -0.52}}], "other_atoms_within_4_Å": {"columns": "the atom (and its neighbours), its distance from the defect in Å, its initial-state shift in r²SCAN, and the change in that from the perfect film, in eV", "rows": ["O 101 (In3) 2.16 0.16 0.29", "Zn 71 (5 O, was 4 O) 2.47 -0.01 -0.04", "In 23 (6 O, was 5 O) 2.68 0.22 -0.10", "O 135 (In4) 2.75 -0.06 -0.19", "O 124 (In3Zn) 2.85 0.00 -0.21", "In 22 (5 O) 2.87 0.26 0.06", "O 93 (In3Zn) 2.88 -0.10 -0.22", "In 30 (6 O) 2.93 -0.03 0.11", "O 154 (In2Zn, was In3Zn) 3.14 -0.16 -0.05", "O 158 (In3Zn, was In2Zn) 3.33 -0.35 -0.22", "O 98 (In4) 3.57 0.06 -0.10", "In 37 (5 O, was 6 O) 3.60 0.25 -0.18", "O 152 (In2Zn2, was InZn2) 3.66 -0.27 0.23", "O 90 (In4) 3.68 0.33 -0.20"]}, "initial-state_shifts_in_r²SCAN_of_the_cell's_101_O_other_than_a_hydroxyl's": {"mean_change_from_the_perfect_film_of_the_9_within_4_Å_eV": -0.07, "greatest_eV": {"here": 0.69, "at_the_same_sites_in_the_perfect_film": 0.73}, "number_over_+0.8_eV": {"here": 0, "at_the_same_sites_in_the_perfect_film": 0}}, "rough_addition_to_the_shifts_beside_the_defect_if_it_were_alone,_with_no_background_or_free_carriers,_as_a_point_charge_in_the_film's_calculated_static_permittivity_eV": -0.17, "mean_seconds_for_one_hole_on_16_vCPUs,_with_the_last_two_starting_from_r²SCAN's_orbitals": {"the start in PBEsol": 174, "r²SCAN": 280, "LAK": 413, "HSE06": 1989}, "run_times": ["r²SCAN ground state, with core levels and field gradients, in VASP, 2 runs (174 to 175 atoms): 468 to 636 s each on 16 vCPUs (Intel Xeon).", "single points with a core hole in r²SCAN, then LAK, then HSE06, in VASP, 3 runs (175 atoms): 2,660 to 3,234 s each on 16 vCPUs (AMD EPYC, Intel Xeon).", "LAK ground state, with core levels and field gradients, in VASP (175 atoms): 966 s on 16 vCPUs (AMD EPYC).", "HSE06 ground state, with core levels and field gradients, in VASP (175 atoms): 2,854 s on 16 vCPUs (AMD EPYC)."]}